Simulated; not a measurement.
{"subject": "Diffusion of one W adatom on Al(111) under 1.5% of biaxial tension", "series": ["Adatoms on Al(111) under 1.5% of biaxial tension, in which the adatom changes", "W adatoms on Al(111), under strain, in which the biaxial strain changes"], "substrate": "The cell has Al₆₄ and one adatom, in 11.45 × 11.45 Å at 60°, and is 22.4 Å high. It was cut from the fcc crystal (a = 3.990 Å in r²SCAN+rVV10), with close-packed rows along x, and its lowest 32 atoms are held. The clean slab was relaxed in each semilocal method, also from one random shake, which found nothing lower by over 0.02 eV. No other reconstruction was tried, whatever the real face does.", "method": {"r²SCAN+rVV10": "Plane-wave PAW in the DFT code, with a cutoff of 450 eV (the middle of a smooth one), 3 × 3 k-points centred on Γ, Gaussian smearing of 0.15 eV extrapolated to zero, and a dipole correction. Spin is collinear, with a free moment. Each site and saddle is converged to 0.03 eV/Å on DFT's own forces, and each saddle's DFT curvature along its path is negative or nearly zero, unless a doubt says otherwise. Forces had an SCF tolerance of 1e-6 eV an atom, which is looser than the default. Each energy had the default, and the program's search for lower electronic states.", "PBEsol": "Converged in the same way at its own lattice constant (+0.6%), with a cutoff of 420 eV. Its points began at r²SCAN+rVV10's, and it had no search of its own for other sites or paths.", "RPBE": "Converged in the same way at its own lattice constant (+1.9%), with a cutoff of 420 eV. Its points began at r²SCAN+rVV10's, and it had no search of its own for other sites or paths.", "search": "The learned potential PET-MAD-S v1.6.0, corrected to this case's 23 r²SCAN+rVV10 points, proposed the structures. From 6 unlike places it found 2 sites and traced 4 paths between sites, and 3 exchanges with one surface atom, of which DFT followed the lowest if it came within about 0.6 eV of the hops. Every energy here is DFT's, but which sites a saddle joins, and the stability of each point in other directions, rest on that corrected potential.", "left_out": "The energies have no zero-point or thermal part, and no spin–orbit coupling. The cell is neutral, and the surface has no defects but those named."}, "known_errors": ["No measurement on a strained, capped, alloyed or partly covered metal was compared. Against 87 measured barriers on flat faces, mostly of metals, r²SCAN+rVV10's median error is 26% (0.08 eV), more often too high than too low, which misses our mark of 20%. Between cases that share an adatom or a substrate and differ by over 0.1 eV, it has the right order in 169 of 186 pairs, with a mean error of 47% of the mean difference. The measurements have errors too, and those of different laboratories sometimes differ severalfold. On the 67 that all three have, the median errors are 25% in r²SCAN+rVV10, 26% in PBEsol and 19% in RPBE.", "Against 26 measured adsorption energies of metal atoms, nearly all on metals, r²SCAN+rVV10's median error is 26% (0.53 eV; always guessing the measured median gives 15%), and it binds too strongly in 21. That misses our mark of 10%.", "A harder search from other starts, begun on another potential, was made for 24 random cases of this sort. It changed none of 31 barriers by over 0.03 eV, and 2 more had a value in only one of the searches. Rearranged structures are only met by chance, and it met one over 0.1 eV below the usual search's lowest in 1 of those cases. In one its lowest site was 1.6 eV (20%) higher.", "In 15 random cases on flat metals, two more layers with a finer k-mesh and more vacuum changed barriers by a mean of 0.01 eV (2% of their mean size) and at most 0.03 eV, and adsorption energies by a mean of 0.04 eV (1% or less of their mean size) and at most 0.14 eV. In 1 case the larger cell gave no barrier. In one more the two cells' lowest sites were unlike structures, 2.8 eV apart.", "In 11 random cases on flat metals, a wider cell changed barriers by a mean of 0.01 eV (3% of their mean size) and at most 0.07 eV, and adsorption energies by a mean of 0.04 eV (1% of their mean size) and at most 0.11 eV. In one more the two cells' lowest sites were unlike structures, 1.1 eV apart."], "meanings": "An adsorption energy is from the clean slab and the free atom, and is negative where the atom binds. A barrier for hopping is the highest saddle on the lowest route that was found from the adatom's lowest site to a copy of it, less that site's energy. A structure counts as rearranged, and not as a site, if an atom of the slab has left its place, or if the adatom lies over 2 Å below where it would touch the slab from above (by covalent radii). In an exchange the adatom takes a surface atom's place, and that atom becomes the adatom. Its barrier also counts from the lowest site.", "energies_eV": {"barrier for hopping, in the easiest direction": {"r²SCAN+rVV10": 0.368, "PBEsol": 0.544, "RPBE": 0.5}, "barrier for exchange with a surface atom": {"r²SCAN+rVV10": 0.127, "PBEsol": 0.125, "RPBE": 0.107}, "adsorption energy": {"r²SCAN+rVV10": -3.8, "PBEsol": -5.012, "RPBE": -3.969}, "energy after an exchange, from the adatom's lowest site": {"r²SCAN+rVV10": -2.675}}, "agreement_between_methods": ["The barrier for hopping spans 0.176 eV among these 3 methods, or 37% of their mean size.", "The adsorption energy spans 1.212 eV among these 3 methods, or 28% of their mean size.", "Of the easiest hop and exchange, exchange is lower in r²SCAN+rVV10, PBEsol and RPBE.", "They agree on the sign of each energy that more than one of them gives."], "rates_per_second": {"about": "At 25, 100, 250 and 400 °C, for crossing one copy of that saddle from the site that its barrier counts from, by transition-state theory with no tunnelling or recrossing. The prefactors haven't been checked against measurements, and an error of 0.1 eV in a barrier changes a rate 49-fold at 25 °C and 5.6-fold at 400 °C.", "hopping, in the easiest direction": {"prefactor": "6.2e12, 7.8e12, 1.1e13, 1.4e13 (assumed to be kT/h, so these rates may be tenfold off or more)", "r²SCAN+rVV10": "3.7e6, 8.3e7, 3.1e9, 2.5e10", "PBEsol": "4.0e3, 3.5e5, 6.3e7, 1.2e9", "RPBE": "2.2e4, 1.4e6, 1.7e8, 2.5e9", "fastest_over_slowest": "9.4e2, 2.4e2, 50, 21"}, "exchange with a surface atom": {"prefactor": "6.2e12, 7.8e12, 1.1e13, 1.4e13 (assumed to be kT/h, so these rates may be tenfold off or more)", "note": "The barrier is under 3 kT from 250 °C in r²SCAN+rVV10, PBEsol and RPBE. The motion is then no longer by separate hops, and the rate is only a scale.", "r²SCAN+rVV10": "4.4e10, 1.5e11, 6.5e11, 1.6e12", "PBEsol": "4.8e10, 1.6e11, 6.8e11, 1.6e12", "RPBE": "9.7e10, 2.8e11, 1.0e12, 2.2e12", "fastest_over_slowest": "2.2, 1.9, 1.6, 1.4"}}, "routes_in_r²SCAN+rVV10": {"barrier for hopping, in the easiest direction": "Routes of this height span the whole plane. On the corrected potential one of them has 3 moves, of 0.8, 1.7 and 0.8 Å, and advances by (1.4, 2.5) Å.", "barrier for exchange with a surface atom": "On the corrected potential the Al atom that is pushed out ends 1.8 Å from where the adatom was."}, "sites_and_saddles_in_r²SCAN+rVV10": {"lowest site": {"nearest_neighbours_A": "1 Al at 2.40, 2 Al at 2.47, 1 Al at 2.77, 2 Al at 2.81", "height_over_the_clean_slab's_outermost_atom_A": 1.19, "most_displaced_atom_of_the_slab": "Al, by 0.82 Å", "adatom's_Hirshfeld_moment_muB": 0.87, "cell's_moment_muB": 1.03, "change_in_the_work_function_eV": -0.1, "atoms_around_the_adatom_A": "W 0.00 0.00 0.00; Al 0.00 -1.96 -1.39; Al -1.57 1.68 -0.91; Al 1.57 1.68 -0.91; Al 0.00 0.37 -2.75; Al -2.46 -0.94 -0.97; Al 2.46 -0.94 -0.97"}, "saddle of the hop": {"energy_over_the_lowest_site_eV": 0.368, "place": "0.6 Å from an fcc hollow (above no atom of the second layer)", "nearest_neighbours_A": "1 Al at 2.41, 1 Al at 2.56, 1 Al at 2.57", "height_over_the_clean_slab's_outermost_atom_A": 1.58, "most_displaced_atom_of_the_slab": "Al, by 0.54 Å", "adatom's_Hirshfeld_moment_muB": 2.01, "cell's_moment_muB": 2.23, "change_in_the_work_function_eV": -0.09, "adatom's_rough_share_of_the_motion_along_the_path": 0.47, "atoms_around_the_adatom_A": "W 0.00 0.00 0.00; Al 1.26 -0.75 -1.92; Al -0.71 1.99 -1.45; Al -2.08 -0.41 -1.45; Al 2.04 1.72 -1.20; Al -0.48 -2.67 -1.20; Al 0.89 1.12 -3.84; Al -0.54 -1.37 -3.84"}, "saddle of the exchange": {"energy_over_the_lowest_site_eV": 0.127, "nearest_neighbours_A": "1 Al at 2.40, 2 Al at 2.46, 1 Al at 2.64", "height_over_the_clean_slab's_outermost_atom_A": 1.26, "most_displaced_atom_of_the_slab": "Al, by 1.04 Å, with its neighbours 1 W at 2.40 Å", "adatom's_Hirshfeld_moment_muB": 1.02, "cell's_moment_muB": 1.22, "change_in_the_work_function_eV": -0.06, "adatom's_rough_share_of_the_motion_along_the_path": 0.01, "atoms_around_the_adatom_A": "W 0.00 0.00 0.00; Al -2.00 1.16 -0.64; Al 2.06 0.82 -1.07; Al 0.32 -2.19 -1.08; Al -0.05 0.03 -2.64; Al -2.29 -1.48 -1.02; Al 0.14 2.73 -1.02; Al 3.09 -1.78 -1.22"}, "end of the exchange": {"energy_over_the_lowest_site_eV": -2.675, "nearest_neighbours_A": "1 Al at 2.52, 4 Al at 2.54, 2 Al at 2.73, 1 Al at 2.81, 1 Al at 2.82", "height_over_the_clean_slab's_outermost_atom_A": -0.41, "most_displaced_atom_of_the_slab": "Al, by 1.61 Å, with its neighbours 1 W at 2.52 Å", "adatom's_Hirshfeld_moment_muB": 0.0, "change_in_the_work_function_eV": 0.0, "atoms_around_the_adatom_A": "W 0.00 0.00 0.00; Al 0.00 1.82 1.74; Al 1.54 -1.88 0.73; Al -1.55 -1.87 0.73; Al 1.56 0.11 -2.00; Al -1.56 0.10 -2.00; Al 2.55 0.89 0.40; Al -2.55 0.89 0.40; Al 0.00 -2.25 -1.68; Al 0.00 2.37 -1.53; Al 1.46 3.63 0.57; Al -1.46 3.63 0.57; Al 0.00 -0.72 -4.11"}, "other site 1": {"energy_over_the_lowest_site_eV": 0.083, "place": "a bridge", "nearest_neighbours_A": "2 Al at 2.45, 1 Al at 2.62, 1 Al at 2.71", "height_over_the_clean_slab's_outermost_atom_A": 1.67, "most_displaced_atom_of_the_slab": "Al, by 0.43 Å", "adatom's_Bader_charge_e": -2.2, "adatom's_Hirshfeld_moment_muB": 1.79, "cell's_moment_muB": 1.98, "change_in_the_work_function_eV": -0.2, "atoms_around_the_adatom_A": "W 0.00 0.00 0.00; Al 0.72 -1.60 -1.71; Al -1.03 1.43 -1.71; Al 1.88 1.08 -1.47; Al -2.02 -1.16 -1.38; Al 0.54 0.31 -3.89; Al 3.53 -1.37 -1.67; Al 0.58 3.74 -1.67"}}, "clean_surface": {"work_function_eV": {"r²SCAN+rVV10": 4.07, "PBEsol": 4.03, "RPBE": 3.89}}, "free_atom": {"moment_muB": {"r²SCAN+rVV10": 6.0, "PBEsol": 6.0, "RPBE": 6.0}, "note": "Each is that method's lowest state, while the real atom has 4 unpaired electrons (by ASE's table)."}, "run_times": ["r²SCAN+rVV10 relaxation of a bulk metal in the DFT code (1 atoms): 7 s on 8 vCPUs (AMD EPYC).", "r²SCAN+rVV10 relaxation of a clean slab (64 atoms): 76 s on 16 vCPUs (AMD EPYC).", "search for sites and paths on the learned potential PET-MAD-S v1.6.0 (65 atoms): 479 s on 8 vCPUs (AMD EPYC).", "r²SCAN+rVV10 single points that steer the search in the DFT code, 5 runs (65 atoms): 12 to 16 s each on one H100.", "search for sites and paths on the learned potential PET-MAD-S v1.6.0, corrected to the DFT points so far, 4 runs (65 atoms): 265 to 541 s each on 8 vCPUs (AMD EPYC).", "r²SCAN+rVV10 points that settle a minimum, and its search for lower states, in the DFT code, 3 runs (65 atoms): 31 to 35 s each on one H100.", "r²SCAN+rVV10 points that settle a saddle, and its search for lower states, in the DFT code, 2 runs (65 atoms): 38 to 58 s each on one H100.", "r²SCAN+rVV10 single point of a clean slab, with the search for lower states, in the DFT code (64 atoms): 352 s on 16 vCPUs (Intel Xeon).", "r²SCAN+rVV10 states of a free atom in the DFT code (1 atoms): 31 s on 8 vCPUs (AMD EPYC).", "PBEsol relaxation of a bulk metal in the DFT code (1 atoms): 5 s on 8 vCPUs (AMD EPYC).", "PBEsol relaxation of a clean slab, 2 runs (64 atoms): 25 to 54 s each on 16 vCPUs (AMD EPYC, Intel Xeon).", "PBEsol single point of a clean slab, with the search for lower states, in the DFT code (64 atoms): 54 s on 16 vCPUs (AMD EPYC).", "PBEsol states of a free atom in the DFT code (1 atoms): 13 s on 8 vCPUs (AMD EPYC).", "PBEsol points that settle a minimum, and its search for lower states, in the DFT code, 2 runs (65 atoms): 29 to 41 s each on one H100.", "PBEsol points that settle a saddle, and its search for lower states, in the DFT code, 2 runs (65 atoms): 38 to 48 s each on one H100.", "RPBE relaxation of a bulk metal in the DFT code (1 atoms): 6 s on 8 vCPUs (AMD EPYC).", "RPBE relaxation of a clean slab, 2 runs (64 atoms): 21 to 111 s each on 16 vCPUs (Intel Xeon).", "RPBE single point of a clean slab, with the search for lower states, in the DFT code (64 atoms): 103 s on 16 vCPUs (Intel Xeon).", "RPBE states of a free atom in the DFT code (1 atoms): 13 s on 8 vCPUs (AMD EPYC).", "RPBE points that settle a minimum, and its search for lower states, in the DFT code, 2 runs (65 atoms): 33 to 34 s each on one H100.", "RPBE points that settle a saddle, and its search for lower states, in the DFT code, 2 runs (65 atoms): 52 to 57 s each on one H100."]}